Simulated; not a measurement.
{"formula": "C12H8N2O6U", "space_group": "Cc", "property": "electric field gradients and quadrupole couplings", "method": {"name": "r²SCAN+rVV10", "program": "dft", "known_error": "In our tests on 74 crystals, 83 quadrupole couplings of various elements lay typically 10% from the measured ones, and within 25% four times in five, though small ones can be far off."}, "notes": ["The gradients are for atoms at rest. Vzz is the tensor's principal value of largest size. A coupling is the size of eQVzz/h, for the isotope's tabulated quadrupole moment Q (Stone, IAEA, INDC(NDS)-0833, 2021). A site's number counts its element's sites in the structure's order. The gradients are calculated with harder PAW data than usual, which can change the gradients at elements other than U by about a tenth.", "Spin–orbit coupling is left out, which can move the gradients at and beside U. In our tests it moved some heavy elements' by next to nothing, and Bi's in Bi₂Se₃ by over half.", "Our tests had no ²H, and no ¹⁴N in a molecule. Where water or a CH₃, NH₃ or NH₄ group turns, a measured coupling is an average, and can be far smaller.", "The remaining notes are on the crystal's structure and ground state.", "The gap in r²SCAN+rVV10 is typically 20 to 30% too narrow, by our tests.", "With spin–orbit coupling a gap in r²SCAN+rVV10 is usually too narrow, so it needn't be nearer the real one than the gap without."], "caution": "Some of these results are doubtful; see the notes after them.", "structure": {"cell": {"a": 8.397, "b": 12.395, "c": 11.83, "beta": 98.38}, "sites": [["N", "4a", 0, 0.0228, 0], ["N", "4a", 0.0089, 0.3342, 0.0241], ["H", "4a", 0.0792, 0.3942, 0.1865], ["H", "4a", 0.1085, 0.004, 0.8566], ["H", "4a", 0.1032, 0.239, 0.6215], ["H", "4a", 0.1619, 0.1313, 0.2509], ["H", "4a", 0.159, 0.2874, 0.4235], ["H", "4a", 0.3242, 0.1563, 0.7569], ["H", "4a", 0.3753, 0.0732, 0.9477], ["H", "4a", 0.404, 0.1387, 0.1492], ["U", "4a", 0.2375, 0.4144, 0.9261], ["C", "4a", 0.0164, 0.0568, 0.1089], ["C", "4a", 0.1273, 0.0303, 0.9447], ["C", "4a", 0.1583, 0.1007, 0.1649], ["C", "4a", 0.2176, 0.2206, 0.5941], ["C", "4a", 0.2467, 0.2458, 0.4845], ["C", "4a", 0.275, 0.0701, 0.9956], ["C", "4a", 0.291, 0.1061, 0.1077], ["C", "4a", 0.3396, 0.1729, 0.6692], ["C", "4a", 0.3694, 0.4555, 0.6651], ["C", "4a", 0.3947, 0.219, 0.4537], ["C", "4a", 0.4408, 0.2506, 0.3401], ["C", "4a", 0.483, 0.1454, 0.6311], ["O", "4a", 0.0745, 0.2933, 0.8202], ["O", "4a", 0.1053, 0.4792, 0.3716], ["O", "4a", 0.2478, 0.5034, 0.1063], ["O", "4a", 0.3651, 0.307, 0.9816], ["O", "4a", 0.3759, 0.4223, 0.7663], ["O", "4a", 0.3588, 0.3128, 0.2758]], "relaxed_in": "r²SCAN+rVV10", "starting_structure": "a measured one from the Crystallography Open Database"}, "values": {"sites": {"N1": {"Vzz_1e21_V_per_m2": -7.2, "asymmetry": 0.23, "isotope": "14N", "quadrupole_coupling_size_MHz": 3.56, "highest_NQR_line_MHz": 2.87}, "N2": {"Vzz_1e21_V_per_m2": -6.99, "asymmetry": 0.21, "isotope": "14N", "quadrupole_coupling_size_MHz": 3.45, "highest_NQR_line_MHz": 2.77}, "H1": {"Vzz_1e21_V_per_m2": 2.6, "asymmetry": 0.07, "isotope": "2H", "quadrupole_coupling_size_MHz": 0.18, "highest_NQR_line_MHz": 0.138}, "H2": {"Vzz_1e21_V_per_m2": 2.73, "asymmetry": 0.07, "isotope": "2H", "quadrupole_coupling_size_MHz": 0.188, "highest_NQR_line_MHz": 0.145}, "H3": {"Vzz_1e21_V_per_m2": 2.71, "asymmetry": 0.04, "isotope": "2H", "quadrupole_coupling_size_MHz": 0.187, "highest_NQR_line_MHz": 0.142}, "H4": {"Vzz_1e21_V_per_m2": 2.76, "asymmetry": 0.04, "isotope": "2H", "quadrupole_coupling_size_MHz": 0.191, "highest_NQR_line_MHz": 0.145}, "H5": {"Vzz_1e21_V_per_m2": 2.72, "asymmetry": 0.04, "isotope": "2H", "quadrupole_coupling_size_MHz": 0.188, "highest_NQR_line_MHz": 0.143}, "H6": {"Vzz_1e21_V_per_m2": 2.77, "asymmetry": 0.04, "isotope": "2H", "quadrupole_coupling_size_MHz": 0.192, "highest_NQR_line_MHz": 0.146}, "H7": {"Vzz_1e21_V_per_m2": 2.67, "asymmetry": 0.06, "isotope": "2H", "quadrupole_coupling_size_MHz": 0.184, "highest_NQR_line_MHz": 0.141}, "H8": {"Vzz_1e21_V_per_m2": 2.7, "asymmetry": 0.05, "isotope": "2H", "quadrupole_coupling_size_MHz": 0.186, "highest_NQR_line_MHz": 0.142}, "U": {"Vzz_1e21_V_per_m2": 105, "asymmetry": 0.22, "Vzz_axis": "towards a neighbouring O"}, "C1": {"Vzz_1e21_V_per_m2": 2.86, "asymmetry": 0.69}, "C2": {"Vzz_1e21_V_per_m2": 3.84, "asymmetry": 0.67}, "C3": {"Vzz_1e21_V_per_m2": 3.95, "asymmetry": 0.11}, "C4": {"Vzz_1e21_V_per_m2": 4.98, "asymmetry": 0.07}, "C5": {"Vzz_1e21_V_per_m2": 4.1, "asymmetry": 0.1}, "C6": {"Vzz_1e21_V_per_m2": 4.18, "asymmetry": 0.06}, "C7": {"Vzz_1e21_V_per_m2": 4.92, "asymmetry": 0.05}, "C8": {"Vzz_1e21_V_per_m2": 3.94, "asymmetry": 0.09}, "C9": {"Vzz_1e21_V_per_m2": 4.59, "asymmetry": 0.2}, "C10": {"Vzz_1e21_V_per_m2": 3.11, "asymmetry": 0.71}, "C11": {"Vzz_1e21_V_per_m2": 4.19, "asymmetry": 0.6}, "C12": {"Vzz_1e21_V_per_m2": 4.28, "asymmetry": 0.73}, "O1": {"Vzz_1e21_V_per_m2": 10.6, "asymmetry": 0.74, "isotope": "17O", "quadrupole_coupling_size_MHz": 6.55, "highest_NQR_line_MHz": 1.81}, "O2": {"Vzz_1e21_V_per_m2": 0.58, "asymmetry": 0.6, "isotope": "17O", "quadrupole_coupling_size_MHz": 0.358, "highest_NQR_line_MHz": 0.101}, "O3": {"Vzz_1e21_V_per_m2": -11.5, "asymmetry": 0.68, "isotope": "17O", "quadrupole_coupling_size_MHz": 7.13, "highest_NQR_line_MHz": 1.99}, "O4": {"Vzz_1e21_V_per_m2": -0.42, "asymmetry": 0.81, "isotope": "17O", "quadrupole_coupling_size_MHz": 0.26, "highest_NQR_line_MHz": 0.071}, "O5": {"Vzz_1e21_V_per_m2": -12.3, "asymmetry": 0.72, "isotope": "17O", "quadrupole_coupling_size_MHz": 7.6, "highest_NQR_line_MHz": 2.1}, "O6": {"Vzz_1e21_V_per_m2": -14.4, "asymmetry": 0.04, "isotope": "17O", "quadrupole_coupling_size_MHz": 8.93, "highest_NQR_line_MHz": 2.68}}}, "ground_state": {"method": "r²SCAN+rVV10", "program": "dft", "energy_above_hull_meV_per_atom": 213, "magnetic_order": "none"}, "notes_on_the_results": {"notes": ["Where the asymmetry is near 1, Vzz's sign and axis say little.", "The remaining notes are on the crystal's structure and ground state.", "Its volume ends 6% smaller than in the measured structure from which it began. The calculation leaves out thermal and zero-point expansion."]}, "run_times": {"this_property": ["r²SCAN+rVV10 single point with electric field gradients (58 atoms, 75 k-points, 800 eV cutoff): 3.0 min on 16 vCPUs (AMD EPYC)."]}}